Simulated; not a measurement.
{"step": "Al(CH3)3* → Al(CH3)2* + CH3*", "covered_by": "dmbd*, 3 in the cell, or 1.9 a nm²", "abbreviations": {"dmbd": "2,3-dimethylbutadiene, C6H10"}, "face": "RuAl(100)", "about": "Part of a network of reactions for the thermal atomic layer deposition of RuAl on itself. The slab was cut from the crystal at rev-vdW-DF2's lattice (a = 2.993 Å), and is 8.8 Å thick, with its lowest 57% of atoms held and Al outermost. In rev-vdW-DF2 it had the lowest surface energy of 8 endings of 5 low-index faces that aren't polar, each in its smallest cell, at chemical potentials midway between those of the film's equilibria with its two neighbouring solids. In rev-vdW-DF2's tests of this slab with Cl, CO and an adatom, a finer k-mesh than the energies' moved an energy of adsorption by up to 0.02 eV (0.9%), a wider cell (where the site was the same) by 0.02 eV (0.9%), and more held layers by 0.02 eV (1.2%), where the percentages are of those energies' mean size.", "method": "Plane-wave PAW DFT in our DFT code. rev-vdW-DF2 made the structures and vibrations, from starts that learned potentials proposed, and r²SCAN+rVV10, optB88-vdW and RPBE are single points on those structures. optB88-vdW is close kin to rev-vdW-DF2, so their agreement shows little. RPBE has no dispersion, so it binds large fragments too weakly, to the slab and to each other. A star marks what is adsorbed. Energies are electronic, with no zero-point energy unless they say so. PET-MAD ran with D3 dispersion. The slab is Al72Ru54, with its lowest 72 atoms held, in a cell of 1.61 nm² by 27.5 Å, with a dipole correction. Its k-mesh is 2×2 shifted for structures and 3×3 for energies, which are extrapolated from a Gaussian smearing of 0.2 eV. Each energy had a search for lower electronic states. rev-vdW-DF2's also tested for a magnet, and the other methods have spin only where it found one. In a bond or a structure the slab's atoms are marked (s) and the layer's (l), and z is from the slab's highest atom under the layer alone. Atoms count as bonded within 1.22 times the sum of their covalent radii plus 0.1 Å, and hollows of different stacking aren't told apart. Wavenumbers are with the slab held still, so by the reduced mass the stretch of a bond to one of its atoms is too low, by up to about half where that atom is much the lighter. The layer is held still too, so the stretch of a heavy atom's bond to one of its light atoms can be several times too low. The layer's copies are spectators, and whatever the equation names is added to them. Every structure has that same count, which stay whole on the slab but are arranged anew, and its energy is taken against the layer alone, as its own search arranged it, which needn't be the lowest way. What is added can squeeze the spectators into the rest of a small cell, which can cost more than on a wide face at this coverage. Only a metal atom that is added, bare or in a complex, may bond to spectators, and not if one of its ligands is their like. Any other bond to one counts as another species, and so as another step. Whether such a layer would form, or last at a process's temperature, isn't tested here. Each reactant and product is at its lowest found, in a cell of its own with the whole layer. But Al(CH3)3* was sought by landing the free molecule, so a lower form may lie behind a barrier. A path may pass through such a form, and the values still count from the given one.", "the_layer_alone_in_rev-vdW-DF2": {"copies_by_their_bonds": {"C to 1 Al (×3)": 2, "C to 1 Al (×2)": 1}}, "search": "The learned potential PET-MAD began 18 scans and 40 guesses with the bonds half made, tried tops in 112 further arrangements of the spectators, and refined the lowest. DFT tried 3 of its lowest paths, and a lower one may exist. Moves between sites, of the spectators too, are taken to be faster than the step.", "known_errors": ["Against 15 barriers of small molecules on Ru, Rh, Ir and NiAl, derived from measurements (three are those of functionals that match molecular beams, one of them RPBE), the mean absolute error was 0.41 eV (46% of the mean size) in rev-vdW-DF2, 0.50 (55%) in r²SCAN+rVV10, 0.35 (39%) in optB88-vdW and 0.16 (18%) in RPBE. On average rev-vdW-DF2 put the 7 from the gas 0.56 eV (77%) too low, the 5 splittings on the surface 0.29 eV (31%) too low and the 3 recombinations 0.28 eV (22%) too high. In rev-vdW-DF2, 29 differences between them of over 0.2 eV (0.87 on average) were 58% off, and 86% had the right sign. So rev-vdW-DF2 missed our pass mark (0.2 eV and 25%, with differences under 50% off and 85% right in sign). RPBE met it. Trends between faces are barely tested. No measured case had a halogen, a precursor or a large ligand, or was on Mo or a silicide.", "In all 26 whole reactions that were checked against tabulated enthalpies (of metal halides, carbonyls and RuO₄), all four methods put the way from the gaseous precursor to the film too far uphill, by a mean 1.6 to 1.9 eV a molecule (47% to 57% of the mean size). Their spread doesn't show this error, and how it's shared among the steps is unknown.", "That check is of clean faces. Among spectators only two values were checked, water's binding among O on Ru and CO's barrier to burning among O on Rh (with 0.44 of a layer, against the measured 0.5), and the mean absolute error was 0.18 eV (20% of the mean size) in rev-vdW-DF2, 0.33 (37%) in r²SCAN+rVV10, 0.18 (21%) in optB88-vdW and 0.27 (30%) in RPBE. These are too few for a pass.", "A lower arrangement may exist. A fragment that is no step's reactant has seldom had such a start.", "Of 161 random states and tops on covered faces, a search twice as long from another seed found one lower by over 0.1 eV for 29 (18%), by 1.12 eV at most, and only a higher one for 25. It found one for 1 of the 2 that had none.", "In 14 random cases with no spin in the narrower cells, VASP's r²SCAN+rVV10 gave the saddles' heights over their two ends within 0.008 eV of this program's on average (1.0% of their mean size), and 0.04 eV at worst."], "outcome": "The top is a saddle that was converged on DFT's forces, with a negative curvature along its mode. DFT relaxations from its two sides gave the structures before and after it. Those could stop at 0.05 eV/Å, so either may be a shelf and no true minimum.", "top_above_the_reactants_eV": {"covered": {"rev-vdW-DF2": 1.15, "r²SCAN+rVV10": 1.3, "optB88-vdW": 1.11, "RPBE": 1.09, "range": "0.21 eV, 18% of their mean size (0.19 eV without RPBE)"}, "clean": {"rev-vdW-DF2": 0.95, "r²SCAN+rVV10": 1.13, "optB88-vdW": 0.91, "RPBE": 0.85}}, "top_above_the_free_molecule_eV": {"covered": {"rev-vdW-DF2": 0.04, "r²SCAN+rVV10": -0.01, "optB88-vdW": -0.08, "RPBE": 1.13, "range": "1.21 eV, 384% of their mean size (0.12 eV without RPBE)", "signs": "differ"}, "clean": {"rev-vdW-DF2": -0.54, "r²SCAN+rVV10": -0.58, "optB88-vdW": -0.56, "RPBE": 0.3}}, "top_above_the_products_eV": {"covered": {"rev-vdW-DF2": 1.27, "r²SCAN+rVV10": 1.39, "optB88-vdW": 1.2, "RPBE": 1.06, "range": "0.33 eV, 27% of their mean size (0.19 eV without RPBE)"}, "clean": {"rev-vdW-DF2": 0.51, "r²SCAN+rVV10": 0.49, "optB88-vdW": 0.54, "RPBE": 0.61}}, "reaction_energy_eV": {"covered": {"rev-vdW-DF2": -0.12, "r²SCAN+rVV10": -0.09, "optB88-vdW": -0.09, "RPBE": 0.03, "range": "0.15 eV, of values near zero (0.03 eV without RPBE)", "signs": "too near zero to tell"}, "clean": {"rev-vdW-DF2": 0.43, "r²SCAN+rVV10": 0.63, "optB88-vdW": 0.37, "RPBE": 0.24}}, "rise_of_the_top_from_the_clean_face_eV": {"rev-vdW-DF2": 0.58, "r²SCAN+rVV10": 0.58, "optB88-vdW": 0.49, "RPBE": 0.83, "range": "0.34 eV, 55% of their mean size (0.09 eV without RPBE)", "signs": "agree"}, "entrance": "PET-MAD pressed the molecule through the layer onto the slab and lifted it off in several ways, and DFT relaxed only the highest point of the lowest one or two, with the height of its centre held and springs that keep its bonds from stretching far, which can raise it. A point whose layer then moved by over 0.8 Å is passed over, so the easiest way in may be lower. It lay 5.1 Å from the slab, and at -0.21 eV against the free molecule in rev-vdW-DF2. So no clear barrier over the gas was seen, but the potential may hide one further in. The layer moved by up to 0.4 Å in that relaxation, so a point further in may lie higher.", "rates": {"about": "By transition-state theory, at kT/h over the highest in free energy of the top and the two sides, with no tunnelling, diffusion or count of equivalent paths. Where two fragments meet, a constant is per site, and is to be multiplied by both coverages. The adsorbate's atoms vibrate harmonically on a rigid slab, with imaginary modes and those under 50 cm⁻¹ raised to that, which understates the entropy of what is loosely bound. They leave out the layer's own vibrations and the entropy of its arrangements.", "°C": [200, 300, 400], "forward": {"rev-vdW-DF2_zero_point_change_to_the_top_eV": -0.06, "rev-vdW-DF2_prefactor_over_the_top_at_300_°C_per_s": "1.3e+13", "log10_rate_constant_per_s": {"rev-vdW-DF2": [1.5, 3.6, 5.1], "r²SCAN+rVV10": [-0.1, 2.3, 3.9], "optB88-vdW": [1.9, 3.9, 5.3], "RPBE": [2.1, 4.1, 5.5], "range": [2.2, 1.8, 1.6], "range_without_RPBE": [2.0, 1.6, 1.4]}}, "backward": {"rev-vdW-DF2_zero_point_change_to_the_top_eV": -0.04, "rev-vdW-DF2_prefactor_over_the_top_at_300_°C_per_s": "2.5e+12", "log10_rate_constant_per_s": {"rev-vdW-DF2": [-0.7, 1.7, 3.3], "r²SCAN+rVV10": [-2.0, 0.6, 2.4], "optB88-vdW": [0.0, 2.2, 3.7], "RPBE": [1.5, 3.4, 4.8], "range": [3.5, 2.8, 2.4], "range_without_RPBE": [2.0, 1.6, 1.3]}}, "from_the_gas": {"about": "Of an ideal gas that is trapped at every collision, and then either leaves or takes this step, on 15 sites a nm². It assumes a free way to where the path begins, which may be a ready hole in the layer, so the real chance may be orders of magnitude lower.", "collisions_per_site_and_s_at_10_Pa": [9500.0, 8600.0, 8000.0], "log10_chance_per_collision_if_the_way_in_is_free": {"rev-vdW-DF2": [-6.9, -6.7, -6.5], "r²SCAN+rVV10": [-6.4, -6.3, -6.2], "optB88-vdW": [-5.7, -5.7, -5.7], "RPBE": [-18.6, -16.3, -14.7], "range": [12.9, 10.6, 9.0], "range_without_RPBE": [1.2, 1.0, 0.8]}}}, "in_rev-vdW-DF2": {"apart": {"Al(CH3)3*": "Al to 4 Al and 1 Ru; C to 1 Al (×2)", "Al(CH3)2*": "Al to 4 Al and 1 Ru; C to 1 Al; Al to a spectator's C", "CH3*": "C to 1 Al"}, "along_the_path": {"before": {"eV_against_the_top_on_the_structures_mesh": -1.13, "parting_Al1–C10_Å": 2.15, "bonded": "Al to 4 Al and 1 Ru; C to 1 Al (×2)"}, "top": {"eV_against_the_top_on_the_structures_mesh": 0.0, "parting_Al1–C10_Å": 3.6, "bonded": "Al to 4 Al and 1 Ru; C to 1 Al; C to 2 Al"}, "after": {"eV_against_the_top_on_the_structures_mesh": -0.23, "parting_Al1–C10_Å": 4.16, "bonded": "Al to 4 Al and 1 Ru; C to 1 Al (×2)"}}, "at_the_top": {"bonds_to_the_slab_Å": {"Al1–Ru(s)": [2.46], "Al1–Al(s)": [2.58, 2.83, 2.88, 2.97], "C6–Al(s)": [2.32], "C10–Al(s)": [2.21, 2.35]}, "own_bonds_Å": {"Al1–C2": 1.98, "Al1–C6": 2.09}, "bader_charge_e": -0.4, "bader_charges_e": {"Al1": 1.97, "C2": -0.71, "C6": -0.87, "C10": -0.79}, "work_function_eV": {"the_layer_alone": 3.53, "with_it": 3.66}, "wavenumbers_cm-1": "182i 86 104 132 141 153 186 195 207 221 253 284 329 348 471 533 573 592 616 624 670 1145 1174 1212 1364 1367 1382 1383 1391 1396 2838 2888 2917 2941 2963 2972 2988 2990 3026", "to_the_nearest_spectators_Å": ["H13–H(l) 1.91", "H11–H(l) 2.16", "H4–H(l) 2.30"], "structure_Å": "Al1 0.00 0.00 1.38; C2 -1.15 -0.07 2.99; H3 -1.05 -1.05 3.49; H4 -2.22 0.08 2.78; H5 -0.84 0.70 3.72; C6 1.92 0.00 2.21; H7 2.99 -0.02 1.94; H8 1.81 0.90 2.84; H9 1.79 -0.89 2.86; C10 -1.38 3.30 1.69; H11 -2.03 2.55 2.16; H12 -0.34 3.10 2.01; H13 -1.56 4.27 2.19; Ru(s) -0.18 0.08 -1.08; Al(s) 2.12 0.01 -0.10; Al(s) -2.46 0.02 -0.29; Al(s) -0.22 -2.24 -0.34; Al(s) -0.30 2.40 -0.19; Al(s) -2.22 4.17 -0.16; H(l) -1.36 5.64 3.49; H(l) -4.13 2.24 2.57; H(l) -3.69 -1.66 2.51"}}, "notes": ["Some of the clean face's values are from a cell of another width."], "doubts": ["Some of these results are doubtful; see the notes after them."], "notes_on_the_results": {"doubts": ["Al(CH3)2* had the program's warning on its electronic state: density in vacuum."]}, "run_times": ["a search for a fragment's layers with the learned potential PET-MAD (270 atoms): 7,916 s on 16 vCPUs (AMD EPYC).", "anneals by molecular dynamics, and relaxations with a learned potential, and not DFT (174 atoms): 69 s on one shared H100.", "relaxations with a learned potential, and not DFT (174 atoms): 2 s on one shared H100.", "rev-vdW-DF2 relaxation of a slab in our DFT code, 4 runs (174 atoms): 307 to 465 s each on 16 vCPUs (AMD EPYC).", "rev-vdW-DF2 single point on a slab in our DFT code, with a search for lower electronic states, 3 runs (174 to 187 atoms): 55 to 428 s each on 16 vCPUs (AMD EPYC, Intel Xeon).", "a search for a fragment's poses with the learned potential PET-MAD (139 atoms): 931 s on 16 vCPUs (AMD EPYC).", "a search for a step's saddles with the learned potential PET-MAD, 2 runs (139 to 187 atoms): 3,457 to 4,604 s each on 16 vCPUs (Intel Xeon).", "a search for a fragment's poses among spectators with the learned potential PET-MAD (187 atoms): 2,706 s on 16 vCPUs (Intel Xeon).", "rev-vdW-DF2 search for a saddle and its ends in our DFT code, with the learned potential PET-MAD choosing the steps (187 atoms): 1,576 s on 16 vCPUs (AMD EPYC).", "r²SCAN+rVV10 single point on a slab in our DFT code, with a search for lower electronic states, 2 runs (174 to 187 atoms): 285 to 348 s each on 16 vCPUs (AMD EPYC).", "optB88-vdW single point on a slab in our DFT code, with a search for lower electronic states, 2 runs (174 to 187 atoms): 100 to 110 s each on 16 vCPUs (AMD EPYC).", "RPBE single point on a slab in our DFT code, with a search for lower electronic states, 2 runs (174 to 187 atoms): 61 to 84 s each on 16 vCPUs (AMD EPYC).", "rev-vdW-DF2 force constants of an adsorbate by finite differences in our DFT code, 3 runs (187 atoms): 804 to 1,756 s each on 16 vCPUs (AMD EPYC, Intel Xeon)."]}